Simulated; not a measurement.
{"formula": "BaZnBiF", "space_group": "P4/nmm", "property": "plasma frequency and Fermi velocity", "method": {"name": "r²SCAN+rVV10", "program": "The DFT code and BoltzTraP2 26.3.1", "known_error": "In our tests on 28 metals, its plasma frequencies missed the measured ones by 13% in the median and were mostly too high, most of all in the magnets Fe and FeSn, at 1.7 and 2.6 times the measured."}, "caution": "Some of these results are doubtful; see the notes after them.", "values": {"plasma_frequency_eV": null, "rms_fermi_velocity_1e5_m_per_s": null, "resistivity_times_mean_free_path_1e-16_ohm_m2": null}, "structure": {"origin_choice": 2, "cell": {"a": 4.509, "c": 9.664}, "sites": [["Ba", "2c", 0.25, 0.25, 0.3545], ["Zn", "2a", 0.75, 0.25, 0], ["Bi", "2c", 0.25, 0.25, 0.8257], ["F", "2b", 0.75, 0.25, 0.5]], "relaxed_in": "r²SCAN+rVV10", "starting_structure": "a calculated one, made by putting other elements into a structure from the Materials Project or the Crystallography Open Database and relaxing it with the learned potential PET-OMat"}, "ground_state": {"method": "r²SCAN+rVV10", "program": "dft", "energy_above_hull_meV_per_atom": 0, "magnetic_order": "none"}, "notes_on_the_results": {"notes": ["BoltzTraP2 interpolated the bands from 12555 irreducible k-points. The sums over the Fermi surface are at 300 K, without spin–orbit coupling. The plasma frequency is Drude's, unscreened. All electrons are taken to have one mean free path λ, which isn't calculated. Correlations that make electrons heavier are left out. The figures below failed a check, so they are only a guide, and aren't given as values.", "The plasma frequency is 1.46 eV in the ab plane and 0.08 along c, with a root mean square of 1.20. The root-mean-square velocity is 3.74 × 10⁵ m/s. On their own k-mesh, these sums have 0.096 states per eV and atom at the Fermi level.", "The resistivity times λ is 106 × 10⁻¹⁶ Ω m² in the ab plane and 16000 along c, with a harmonic mean of 159. A product of over 999 isn't given as a value, since it is only rough, and the k-mesh's noise can make it far too low.", "These figures aren't settled: between the two densest k-meshes that were used, the lowest, the middle and the highest plasma frequency differ by 0.01, 0.16 and 0.16 eV, and their root mean square by 11%.", "A plasma frequency under 0.2 eV may be mostly the k-mesh's noise.", "The remaining notes are on the crystal's structure and ground state.", "The ground state's bands, in r²SCAN+rVV10, touch or overlap only slightly, and that functional can close a real gap.", "Spin–orbit coupling takes the ground state's density of states at the Fermi level from 0.07 to 0.05 per eV per atom."]}, "run_times": {"this_property": ["r²SCAN+rVV10 single point with band energies (8 atoms, 216 k-points, bands at 50 k-points): 26 s on 4 vCPUs (AMD EPYC).", "r²SCAN+rVV10 single point with band energies, 17 runs (8 atoms, 216 k-points): from 9 s (bands at 320 k-points) to 98 s (bands at 2,511 k-points) on 16 vCPUs, summing to 8.6 min.", "BoltzTraP2, band interpolation and Boltzmann transport, 5 runs (8 atoms, 3 bands): from 3 s (50 irreducible k-points) to 17 s (1,680 irreducible k-points) on 4 vCPUs (AMD EPYC), summing to 29 s.", "BoltzTraP2, band interpolation and Boltzmann transport, 2 runs (8 atoms, 3 bands): 93 s (4,609 irreducible k-points) and 16 min (12,555 irreducible k-points) on 32 vCPUs.", "Together these used 12 vCPU-hours."]}}